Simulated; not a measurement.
{"formula": "Pu4MoO10", "space_group": "R-3m", "property": "band gap", "method": {"name": "HSE06, without phonons or spin–orbit coupling", "program": "dft", "known_error": "We have no test on such magnets, and in our tests on four magnetic dioxides of actinides HSE06 missed the measured gap by 0.3 eV on average."}, "notes": ["Whether the gap is direct is judged in the zone of the magnetic cell, which is twice as large as the crystal's primitive cell and folds its bands.", "HSE06 with spin–orbit coupling isn't set up here for magnets.", "Spin–orbit coupling, which is left out, splits a partly filled f shell, and may change this gap markedly.", "The remaining notes are on the crystal's structure and ground state.", "A partly filled 5f shell has several states in r²SCAN, and a calculation can end in one that is up to 0.1 eV per atom above the lowest, with another gap and another ranking of the magnetic orders.", "r²SCAN puts the filled 5f levels of plutonium too high and the empty ones too low, so the real gap may be much wider than r²SCAN's, as it was by 1.5 to 2 eV in our tests of three dioxides.", "r²SCAN can choose the wrong magnetic order, or give one to a crystal that really has none."], "caution": "Some of these results are doubtful; see the notes after them.", "values": {"band_gap_eV": 1.65, "gap_type": "indirect, but nearly direct", "least_direct_gap_eV": 1.67, "band_gap_with_spin_orbit_eV": null}, "structure": {"cell": {"a": 3.756, "c": 46.005}, "sites": [["Pu", "6c", 0, 0, 0.2015], ["Pu", "6c", 0, 0, 0.3962], ["Mo", "3a", 0, 0, 0], ["O", "6c", 0, 0, 0.0447], ["O", "6c", 0, 0, 0.1489], ["O", "6c", 0, 0, 0.2532], ["O", "6c", 0, 0, 0.3454], ["O", "6c", 0, 0, 0.448]], "relaxed_in": "r²SCAN", "starting_structure": "a calculated one from the Alexandria database"}, "ground_state": {"method": "r²SCAN", "program": "dft", "energy_above_hull_meV_per_atom": 68, "band_gap_eV": 0.55, "magnetic_order": "antiferromagnetic"}, "notes_on_the_results": {"notes": ["HSE06 can hold up moments and open a false gap in a compound of a 4d or 5d metal that is really a metal, as many ruthenates and molybdates are.", "The remaining notes are on the crystal's structure and ground state.", "The ground state's moments on plutonium are the spins alone, without the orbital moments that spin–orbit coupling brings. The real moments on plutonium, and their order, may be quite different, or they may vanish.", "In its magnetic order, a distortion strains the crystal by up to 0.2% and shifts atoms by up to 0.03 Å, which is averaged out in the structure that is given.", "A further run with spin–orbit coupling ended with markedly other moments than the ground state's, which may or may not be the coupling's doing."]}, "run_times": {"this_property": ["HSE06 single point with band energies, 2 runs (30 atoms, 24 k-points, bands at 5 k-points, spin-polarised): 34 to 41 min each on 16 vCPUs (Intel Xeon).", "PBEsol+U single point, 2 runs (30 atoms, 8 k-points, spin-polarised): 8.0 to 11 min each on 4 vCPUs (Intel Xeon).", "PBEsol+U search for the lowest filling of the orbitals (30 atoms, 8 k-points, spin-polarised, light settings): 13 min on 4 vCPUs (Intel Xeon).", "Together these used 22 vCPU-hours."]}}